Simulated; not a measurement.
{"film": "amorphous In–Ga oxide (In:Ga = 2:1)", "defect": "one H in an oxygen vacancy", "method": "Plane-wave PAW DFT in VASP 6.6.1, with the potentials In_d, Ga_d_GW, Zn, O and H, at 450 eV, in a periodic amorphous cell of about 72 metal atoms, made self-consistent at the one k-point (¼, ¼, ¼). Each run begins with a rough one in PBEsol, which in a charged cell gives a BRMIX warning, as it starts from neutral atoms. Every run is a single point at a structure that r²SCAN relaxed in our DFT code, in a cell that a learned potential had quenched. A defect's structure is a minimum from a search about one site. It needn't be the lowest there, nor its charge the stable one. The cell has one defect for about 100 O, and a uniform background cancels any charge. Its O are matched to the perfect film's by the least movement, which also names any vacant site, and a distance from the defect is from the nearest of that site and its H. r²SCAN and LAK are meta-GGAs, and HSE06 is a screened hybrid. A shift is a core electron's binding energy, as XPS sees it, less its element's mean in the perfect cell. An initial-state shift has no hole, and is that of the depth of r²SCAN's 1s level, for the metals too. A shift with the hole comes from the cost in total energy of taking an electron from one atom's O 1s, In 3d, Ga 2p or Zn 2p shell and out of the cell, while the valence electrons relax, without spin, and the atoms and the other core electrons are held. That cost less the 1s level's depth is set against its mean over eight O, or two atoms of that metal, drawn at random from the perfect cell, and the difference is added to the initial-state shift. A defect's cell is aligned with the perfect one on the levels of the half of the atoms that lie furthest from the defect. The atoms described are any hydroxyl's O, the nearest metal to any H on metal and, where electrons are trapped, the nearby metal or pair of metals whose spheres gain most s electrons in r²SCAN. Beside an H, those must also match the metals that hold the electrons in our DFT code. If that leaves no O or no metal, the most changed one is added, which is that within 4 Å whose 1s level the defect moves most, up or down. In, Ga and Zn count as bonded to O within 2.65, 2.35 and 2.5 Å, and to H within 2.45, 2.2 and 2.25, and H to O within 1.3.", "film's_making": "The film is modelled by 8 cubic, periodic and stoichiometric cells of 180 atoms, with no surface and no hydrogen of their own. A learned potential cooled each from a melt, at 10 K/ps from 1,900 to 700 K, at no pressure. r²SCAN relaxed the cells to zero pressure, though a cube keeps a shear stress of about 1 GPa, and aged them: it put a vacancy (neutral, and +2) or a proton at each O, or a hydride beside each metal atom, relaxed, undid that and relaxed again, and kept any form that was over 0.04 eV lower with no O–O or metal–metal bond. A wider search can still find lower ones. A sputtered or ALD film isn't made so, and its structure may differ.", "known_errors": "An initial-state shift can have the wrong sign beside a defect: in our first 450 or so defects, r²SCAN's hole added 0.4 to 1.0 eV at a hydroxyl, and took 0.3 to 1.0 eV from a metal with trapped electrons, 0.2 ± 0.1 from a hydride's metal and 0.1 ± 0.2 from an O beside a vacancy. Beside a charged defect that was alone, with no free carriers, the shifts would be roughly 0.2 eV higher for each positive charge and lower for each negative one, which can be 100% of them, and that isn't added. The few drawn atoms leave the zero of the shifts with a hole unsure by about 0.04 eV, or 8% of a shift of 0.5 eV. In five defects' cells, a cutoff of 600 eV or four k-points moved r²SCAN's shifts by at most 0.01 eV, or 2% of their mean size. Between gases, such shifts were within about 5% of those of PySCF with all electrons, though each metal had only two or three gases. No larger cell was tried, and no second code has repeated a film.", "lab_check": "Against hydroxyls' measured O 1s shifts in eight crystalline hydroxides and oxyhydroxides, r²SCAN's were 14% (0.16 eV) off on average, mostly too small, which passes our bar of 25%. LAK's and HSE06's were 12% off. In amorphous InGaZnO₄, ZnGa₂O₄ and ZnAl₂O₄, seven separations of O 1s from a metal's line, less the same in that metal's own oxide, were 92% (0.23 eV) off in r²SCAN, which misses that bar, though the sources themselves scatter by 0.1 to 0.3 eV. The shifts of metal–metal bonds in GaSe and InSe had the right sign and were 33% too small, but are too few for a test. No shift at a vacancy or a hydride was checked.", "series": "XPS shifts: single H atoms in oxygen vacancies in amorphous In–Ga oxide (In:Ga = 2:1)", "cell": {"name": "cell 7, site 137", "atoms_with_no_defect": "In48 Ga24 O108", "side_Å": 13.21, "film's_density_g/cm³": 6.44}, "charge": "−1", "hydrogen_is": "H on metal", "metals_about_the_vacant_site_in_the_perfect_film": "In4", "atoms_within_4_Å_of_the_defect_or_described_below,_by_their_numbers_in_this_cell,_xyz_in_Å": "the vacant site: 0.28 -0.27 0.19; H 179: 0.00 0.00 0.00; In 11: -0.87 0.97 1.28; In 24: 1.03 -1.56 -1.47; O 123: 2.11 0.02 1.51; In 27: 1.98 1.44 -0.10; In 16: 1.09 -1.92 2.00; O 136: -2.19 -0.02 -1.46; O 93: 1.01 -2.87 0.11; O 139: 0.54 2.62 0.98; O 156: -1.78 -2.35 0.49; O 149: 2.83 -0.27 -1.30; O 126: 1.61 1.92 -2.07; O 111: -2.15 -0.41 2.42; Ga 51: -2.51 -1.79 -1.10; O 100: 0.55 -0.57 -3.21; O 74: -0.98 -2.60 -1.94; In 20: -1.16 0.52 -3.18; O 81: -0.21 1.29 3.28; O 151: -2.84 1.82 1.10; O 178: -0.46 -2.85 2.97; In 37: -0.72 -4.07 -0.10; Ga 68: 3.84 -0.77 1.89; O 119: 3.07 -2.48 2.00; O 77: -0.96 2.55 -2.92; In 19: -0.88 3.97 -0.01", "about_this_form": ["A wider search in r²SCAN has since found a lower form at this site and charge.", "In r²SCAN this form's highest filled level lies over the conduction edge or within 0.3 eV of it, so in a larger cell the band may take its electrons.", "Its H is bonded as at charge +1, and metals nearby trap the two further electrons. Except in Ga-rich films with no In, such forms nearly always lie over their site's form at +1 in HSE06, even with the Fermi level at the conduction edge.", "The film doesn't go back once this defect is undone, so its changes include a lasting rearrangement."], "atoms": [{"line": "O 1s of atom 139", "is": "the most changed O within 4 Å", "neighbours_(and_how_many_O_each_metal_has)": "Ga at 1.99 Å (5 O), In at 2.15 Å (5 O), In at 2.19 Å (4 O), In at 2.19 Å (3 O)", "from_the_defect_Å": 2.84, "in_the_perfect_film": "Ga at 1.95 Å (5 O), In at 2.09 Å (5 O), In at 2.13 Å (6 O)", "moved_from_there_Å": 0.18, "initial-state_shift_in_r²SCAN_eV": 0.43, "of_which_the_change_from_the_perfect_film_eV": 0.92, "shift_with_the_hole_eV": {"r²SCAN": 0.13, "LAK": 0.08, "HSE06": 0.08}}, {"line": "In 3d of atom 11", "is": "the nearest metal to an H on metal", "neighbours": "O at 2.13, 2.16, 2.19 and 2.20 Å; H at 1.83 Å; nearest metal Ga at 3.04 Å", "from_the_defect_Å": 1.82, "in_the_perfect_film": "O at 2.09, 2.12, 2.13, 2.18 and 2.21 Å; nearest metal Ga at 3.02 Å", "moved_from_there_Å": 0.18, "initial-state_shift_in_r²SCAN_eV": 0.93, "of_which_the_change_from_the_perfect_film_eV": 0.76, "shift_with_the_hole_eV": {"r²SCAN": 0.59, "LAK": 0.62, "HSE06": 0.6}}, {"line": "In 3d of atom 19", "is": "a metal with a share of the trapped electrons", "neighbours": "O at 2.13, 2.19 and 2.40 Å; nearest metal In at 3.12 Å", "from_the_defect_Å": 4.07, "in_the_perfect_film": "O at 2.13, 2.17, 2.18, 2.23, 2.27 and 2.32 Å; nearest metal Ga at 3.00 Å", "moved_from_there_Å": 3.32, "s_electrons_gained_in_r²SCAN": 0.35, "initial-state_shift_in_r²SCAN_eV": 0.23, "of_which_the_change_from_the_perfect_film_eV": -0.13, "shift_with_the_hole_eV": {"r²SCAN": -0.66, "LAK": -0.65, "HSE06": -0.75}}], "other_atoms_within_4_Å": {"columns": "the atom (and its neighbours), its distance from the defect in Å, its initial-state shift in r²SCAN, and the change in that from the perfect film, in eV", "rows": ["In 24 (5 O and 1 H, was 6 O) 2.23 0.36 0.43", "O 123 (In3Ga) 2.27 0.45 0.82", "In 27 (5 O, was 6 O) 2.43 0.00 0.36", "In 16 (5 O, was 6 O) 2.58 0.21 0.27", "O 136 (In2Ga) 2.63 0.38 0.02", "O 93 (In3, was In4) 2.70 0.20 0.41", "O 156 (In2Ga) 2.94 -0.30 0.06", "O 149 (In3Ga) 2.95 0.32 0.05", "O 126 (In2Ga, was In3Ga) 3.26 -0.43 -0.47", "O 111 (In2Ga2) 3.26 0.46 0.47", "Ga 51 (4 O) 3.27 -0.03 0.15", "O 100 (In3) 3.30 -0.10 0.00", "O 74 (In2Ga2) 3.38 0.20 0.15", "In 20 (4 O) 3.43 0.19 0.03", "O 81 (In2Ga) 3.49 0.10 0.38", "O 151 (In3Ga) 3.55 0.80 0.32", "O 178 (In3) 3.86 -0.14 0.27", "In 37 (6 O) 3.94 0.47 -0.04", "Ga 68 (4 O) 3.97 -0.04 0.46", "O 119 (In2Ga) 3.99 -0.54 0.11", "O 77 (In2Ga) 3.99 0.27 -0.06"]}, "initial-state_shifts_in_r²SCAN_of_the_cell's_107_O": {"mean_change_from_the_perfect_film_of_the_15_within_4_Å_eV": 0.23, "greatest_eV": {"here": 0.87, "at_the_same_sites_in_the_perfect_film": 0.89}, "number_over_+0.8_eV": {"here": 2, "at_the_same_sites_in_the_perfect_film": 3}}, "rough_addition_to_the_shifts_beside_the_defect_if_it_were_alone,_with_no_background_or_free_carriers,_as_a_point_charge_in_the_film's_calculated_static_permittivity_eV": -0.17, "mean_seconds_for_one_hole_on_16_vCPUs,_with_the_last_two_starting_from_r²SCAN's_orbitals": {"the start in PBEsol": 272, "r²SCAN": 403, "LAK": 521, "HSE06": 2396}, "run_times": ["r²SCAN ground state, with core levels and field gradients, in VASP, 2 runs (180 atoms): 745 to 813 s each on 16 vCPUs (AMD EPYC, Intel Xeon).", "single points with a core hole in r²SCAN, then LAK, then HSE06, in VASP, 3 runs (180 atoms): 3,275 to 3,946 s each on 16 vCPUs (AMD EPYC, Intel Xeon).", "LAK ground state, with core levels and field gradients, in VASP (180 atoms): 1,083 s on 16 vCPUs (AMD EPYC).", "HSE06 ground state, with core levels and field gradients, in VASP (180 atoms): 3,164 s on 16 vCPUs (Intel Xeon)."]}